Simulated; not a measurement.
{"formula": "ScWO4", "space_group": "Cmmm", "property": "Raman spectrum", "method": {"name": "harmonic modes at Γ, from force constants by displacements in r²SCAN+U", "program": "The DFT code, with our own scripts for the modes and their symmetries", "known_error": "In our tests on 11 magnets with a gap, ten of them with a U, half of 62 measured Raman lines were met within 1.2%, and nine in ten within 3.8%."}, "notes": ["Only a few kinds of bond are examined in naming a mode's motion, so it may also stretch others.", "The magnetic order has less symmetry than the atoms, and the modes are averaged over its domains, so any splitting that it causes is left out.", "Scattering by magnons is left out.", "The values leave out spin–orbit coupling.", "The remaining notes are on the crystal's structure and ground state.", "The gap in r²SCAN+U may be too narrow, but a U on Mo or W can also open a gap in a crystal that is really a metal.", "The magnetic orders were compared without spin–orbit coupling, which is strong on W, and can change which is lowest.", "r²SCAN+U can choose the wrong magnetic order, or give one to a crystal that really has none.", "A U can give moments to a compound with one d electron that really has none, as it does the metal SrVO₃, and VO₂, whose ions really pair."], "caution": "The crystal's structure or ground state is in some doubt; see the notes after the results.", "structure": {"cell": {"a": 6.546, "b": 6.709, "c": 3.197}, "sites": [["Sc", "2a", 0, 0, 0], ["W", "2c", 0.5, 0, 0.5], ["O", "4h", 0.2096, 0, 0.5], ["O", "4i", 0, 0.3135, 0]], "relaxed_in": "r²SCAN+U (U = 3 eV on W)", "starting_structure": "a calculated one, made by putting other elements into a structure from the Materials Project or the Crystallography Open Database and relaxing it with the learned potential PET-OMat"}, "values": {"lines_allowed_by_symmetry": 6, "strongest_line_cm-1": null, "strongest_line_percent_of_area": null, "strongest_line_efficiency_1e-9_per_cm_per_sr": null, "total_efficiency_1e-9_per_cm_per_sr": null, "lines": [{"frequency_cm-1": 137, "symmetry": "B1g", "kinetic_energy_and_motion": "O 100%"}, {"frequency_cm-1": 398, "symmetry": "B1g", "kinetic_energy_and_motion": "O 100%"}, {"frequency_cm-1": 439, "symmetry": "B2g", "kinetic_energy_and_motion": "O 100%"}, {"frequency_cm-1": 540, "symmetry": "B3g", "kinetic_energy_and_motion": "O 100%; stretches W–O"}, {"frequency_cm-1": 617, "symmetry": "Ag", "kinetic_energy_and_motion": "O 100%; stretches W–O"}, {"frequency_cm-1": 836, "symmetry": "Ag", "kinetic_energy_and_motion": "O 100%; stretches W–O"}], "optical_modes_by_where_symmetry_allows_them": {"Raman": "2Ag + 2B1g + B2g + B3g", "infrared": "3B1u + 3B2u + 3B3u"}}, "ground_state": {"method": "r²SCAN+U", "program": "dft", "energy_above_hull_meV_per_atom": 0, "magnetic_order": "antiferromagnetic"}, "notes_on_the_results": {"notes": ["The lines' areas aren't calculated. The DFT code gives a magnet's only in a GGA, and in PBEsol without a U this one has no gap, or almost none.", "A separate calculation of its harmonic spectrum, by frozen waves, found no imaginary mode at its own wavevectors.", "The remaining notes are on the crystal's structure and ground state.", "A U works against bonds between atoms of Mo or W, and favours moments in their place. In this crystal, atoms of Mo or W have moments, and their polyhedra share edges or faces. Not all such neighbours really bond. But if these do, their moments, their couplings and the gap may be false, and a form with shorter bonds may be more stable. An oxide may also seem much more stable than it is: of 36 with such moments, the U lowered the energy above the hull in 28, and by over 100 meV per atom in 11."]}, "run_times": {"this_property": ["r²SCAN+U finite-difference Γ-point phonons with their ground state (12 atoms, 96 k-points, spin-polarised): 3.4 min on 16 vCPUs (AMD EPYC).", "PBEsol single point (12 atoms, 72 k-points, spin-polarised): 11 s on 4 vCPUs (AMD EPYC).", "Together these used 55 vCPU-minutes."]}}